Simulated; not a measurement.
{"formula": "AgGaO2", "space_group": "R-3m", "property": "lattice thermal conductivity", "of": {"temperature_K": 600}, "method": {"name": "the phonons' Boltzmann equation with three-phonon, four-phonon and isotope scattering, and wave-like tunnelling between branches, on forces from r²SCAN", "program": "The DFT code, phono3py 4.13 and FourPhonon 1.3, with our own scripts for the force constants", "known_error": "In our test of r²SCAN near 300 K on 44 crystals that are bonded in three dimensions, it lay typically 13% above single crystals' measured values and 50% above polycrystals', and one in ten was off by a factor of 2."}, "notes": ["The crystal is taken as perfectly ordered, and any mixing of its elements on one kind of site, as in a solid solution, would usually lower the conductivity, and greatly if their masses differ widely.", "The conductivity is a mean over directions, for the perfect lattice as it is at 0 K, whether or not that survives to this temperature.", "The force constants were fitted to the forces in 108 randomly displaced supercells, with Born charges found by perturbation theory with r²SCAN.", "The strongest bonds set the cubic forces' share, which says little of a loosely held atom.", "The carriers' medians are weighted by the heat that each mode carries, and that of the free path needn't be the product of the other two. These medians follow whichever modes still carry the heat, so more scattering can raise them.", "Branches are counted from the lowest at each wavevector.", "The phonons' mesh has 3,969 wavevectors, and a listed mode's share of the heat is that of all its equivalent wavevectors together. The modes nearest Γ also stand for the longer waves that the mesh misses, so their shares, and those of the lowest frequencies, depend on the mesh. The four-phonon rates are sampled at random, so the lifetime and share of a mode that is scattered mostly that way can be far off.", "Tunnelling between branches is in the conductivity, and is left out of the shares of the heat and of the medians. Tunnelling isn't calculated again for any figure in grains, with one isotope or without four-phonon scattering.", "The grains' walls are taken to scatter every phonon.", "Wavevectors q are in the reciprocal axes of the conventional cell.", "The remaining notes are on the crystal's structure and ground state.", "r²SCAN puts Cu's and Ag's filled d levels too high, so such a compound's gap is typically 0.8 to 1.5 eV too narrow, and can close."], "values": {"conductivity_W_per_m_K": 9.8, "conductivity_by_axis_W_per_m_K": {"a": 8.9, "b": 8.9, "c": 12}, "isotopically_pure_conductivity_W_per_m_K": 9.9, "conductivity_in_100_nm_grains_W_per_m_K": 7.6, "lattice_thermal_diffusivity_mm2_per_s": 3.0, "isochoric_heat_capacity_MJ_per_m3_K": 3.25, "heat_carriers": {"median_free_path_nm": 16, "median_speed_km_per_s": 3.6, "median_lifetime_ps": 4.2, "percent_of_heat_capacity_that_carries_half_the_heat": 2.6}, "frequency_below_which_heat_is_carried_cm-1": {"50%": 98, "90%": 261}, "percent_of_heat_by_frequency_cm-1": {"0 to 50": 25, "50 to 100": 26, "100 to 150": 21, "150 to 200": 11, "200 to 250": 6, "250 to 300": 3, "300 to 350": 2, "350 to 400": 1, "over 400": 5}, "percent_of_heat_by_branch": {"1": 13, "2": 18, "3": 21, "4": 16, "5": 19, "6": 6, "7 to 12": 6}, "modes_that_carry_the_most_heat": [{"branch": 3, "at": "q = (1/21, 0, 1/3)", "equivalent_wavevectors": 6, "frequency_cm-1": 49, "speed_km_per_s": 6.9, "lifetime_ps": 25, "percent_of_heat": 2.6}, {"branch": 3, "at": "q = (0, 0, 1/3)", "equivalent_wavevectors": 2, "frequency_cm-1": 47, "speed_km_per_s": 7.8, "lifetime_ps": 41, "percent_of_heat": 2.2}, {"branch": 3, "at": "q = (0, 1/21, 1/3)", "equivalent_wavevectors": 6, "frequency_cm-1": 49, "speed_km_per_s": 7.0, "lifetime_ps": 20, "percent_of_heat": 2.2}, {"branch": 1, "at": "q = (1/21, 0, 0)", "equivalent_wavevectors": 6, "frequency_cm-1": 8, "speed_km_per_s": 1.5, "lifetime_ps": 240, "percent_of_heat": 1.4}, {"branch": 2, "at": "q = (1/21, 1/21, 1/3)", "equivalent_wavevectors": 12, "frequency_cm-1": 44, "speed_km_per_s": 4.8, "lifetime_ps": 13, "percent_of_heat": 1.1}, {"branch": 5, "at": "q = (1/21, 0, 2/3)", "equivalent_wavevectors": 6, "frequency_cm-1": 94, "speed_km_per_s": 7.1, "lifetime_ps": 11, "percent_of_heat": 1.0}, {"branch": 5, "at": "q = (0, 1/21, 2/3)", "equivalent_wavevectors": 6, "frequency_cm-1": 93, "speed_km_per_s": 7.2, "lifetime_ps": 10, "percent_of_heat": 0.9}, {"branch": 2, "at": "q = (0, 0, 1/3)", "equivalent_wavevectors": 2, "frequency_cm-1": 8, "speed_km_per_s": 1.4, "lifetime_ps": 470, "percent_of_heat": 0.8}], "heat_capacity_weighted_anharmonic_linewidth_percent_of_frequency": 3.7, "cubic_forces_at_classical_thermal_displacements_percent_of_harmonic": 24, "four_phonon_percent_of_heat_carrying_phonons_scattering": 19, "tunnelling_percent_of_conductivity": 3}, "structure": {"cell": {"a": 2.984, "c": 18.626}, "sites": [["Ag", "3a", 0, 0, 0], ["Ga", "3b", 0, 0, 0.5], ["O", "6c", 0, 0, 0.1128]], "relaxed_in": "r²SCAN", "starting_structure": "a calculated one from the Open Quantum Materials Database"}, "ground_state": {"method": "r²SCAN", "program": "dft", "energy_above_hull_meV_per_atom": 0, "magnetic_order": "none"}, "notes_on_the_results": {"notes": ["The conductivity would be 47% higher without four-phonon scattering, and 1% lower in the relaxation-time approximation. The rise without four-phonon scattering is more than those collisions' share suggests, partly since it rests on modes with little other scattering, which are sampled coarsely.", "Our own correction for the longest sound waves, which phono3py's mesh samples poorly, gives 6% of the conductivity.", "A separate calculation of its harmonic spectrum, by frozen waves, found no imaginary mode at its own wavevectors."]}, "run_times": {"this_property": ["Drawing of randomly displaced supercells: 1 s on 4 vCPUs (Intel Xeon).", "r²SCAN single point, 8 runs (32 atoms): from 7 s (24 k-points) to 41 s (60 k-points) on 16 vCPUs, summing to 3.0 min.", "r²SCAN single point, 104 runs: from 8 s (16 atoms, 3×3×3 k-mesh) to 50 s (28 atoms, 24 k-points) on 4 vCPUs, summing to 41 min.", "r²SCAN DFPT permittivity and Born charges with their ground state (4 atoms, 432 k-points, 576-point k-mesh for the field's response in a reduced basis): 63 s on 4 vCPUs (AMD EPYC).", "phono3py and FourPhonon, phonon Boltzmann transport with three-phonon scattering and randomly sampled four-phonon processes, after a fit of force constants to given forces (4 atoms, 3,969 three-phonon q-points): 4.6 min on 16 vCPUs (Intel Xeon).", "Together these used 4.8 vCPU-hours."]}}